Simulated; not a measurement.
{"formula": "EuCuCmTe3", "space_group": "Cmcm", "property": "electric field gradients and quadrupole couplings", "method": {"name": "r²SCAN+rVV10", "program": "dft", "known_error": "In our tests on 74 crystals, none a known magnet or with a U, 83 quadrupole couplings lay typically 10% from the measured ones, but small ones can be far off, and in four salts with nearly degenerate d orbitals Fe's Mössbauer splittings were mostly 1.6 to 3 times too large."}, "notes": ["The gradients are for atoms at rest. Vzz is the tensor's principal value of largest size. A coupling is the size of eQVzz/h, for the isotope's tabulated quadrupole moment Q (Stone, IAEA, INDC(NDS)-0833, 2021). A site's number counts its element's sites in the structure's order.", "Spin–orbit coupling is left out, which can move the gradients at and beside Eu, Cm and Te. In our tests it moved some heavy elements' by next to nothing, and Bi's in Bi₂Se₃ by over half.", "We haven't compared a gradient at Eu with measurement, so the known error doesn't cover it.", "The remaining notes are on the crystal's structure and ground state.", "Nearly all the compounds of Cm from which the hull is built are copies of like elements' compounds, so a missing competing phase is likelier than usual.", "r²SCAN can make the volume of a compound of divalent Eu 5% too small.", "r²SCAN puts europium's filled 4f states too high, so the real gap may be much wider than r²SCAN's.", "With spin–orbit coupling a gap in r²SCAN+rVV10 is usually too narrow, so it needn't be nearer the real one than the gap without.", "r²SCAN+rVV10 can choose the wrong magnetic order, or give one to a crystal that really has none."], "caution": "Some of these results are doubtful; see the notes after them.", "structure": {"cell": {"a": 4.322, "b": 14.263, "c": 11.422}, "sites": [["Eu", "4c", 0, 0.2454, 0.25], ["Cu", "4c", 0, 0.5287, 0.25], ["Cm", "4a", 0, 0, 0], ["Te", "4c", 0, 0.9185, 0.25], ["Te", "8f", 0, 0.3551, 0.5712]], "relaxed_in": "r²SCAN+rVV10", "starting_structure": "a guess, made by putting other elements into another crystal's structure, with its cell estimated from like compounds, by learned potentials and a fit to DFT's volumes"}, "values": {"sites": {"Eu": {"Vzz_1e21_V_per_m2": -6.18, "asymmetry": 0.26, "isotope": "151Eu", "quadrupole_coupling_size_MHz": 135, "highest_NQR_line_MHz": 39.9}, "Cu": {"Vzz_1e21_V_per_m2": -0.71, "asymmetry": 1.0, "isotope": "63Cu", "quadrupole_coupling_size_MHz": 3.77, "highest_NQR_line_MHz": 2.17}, "Cm": {"Vzz_1e21_V_per_m2": null}, "Te1": {"Vzz_1e21_V_per_m2": -12.4, "asymmetry": 0.72}, "Te2": {"Vzz_1e21_V_per_m2": 13.6, "asymmetry": 0.04}}}, "ground_state": {"method": "r²SCAN+rVV10", "program": "dft", "energy_above_hull_meV_per_atom": 0, "magnetic_order": "ferrimagnetic", "kind_of_order_is_decided_in_this_method": false}, "notes_on_the_results": {"notes": ["In 10²¹ V/m², Vzz comes out as −0.72 (asymmetry 0.40) at Cm. That isn't given as a value, since the f shell may be partly filled, and this calculation can't be relied on for which of its orbitals are filled.", "By Löwdin's projections, Cu's d orbitals hold 9.82 electrons, and dxy + dx²−y² − (dxz + dyz)/2 − dz² is +0.01, with z along the axis of Vzz. These counts move charge from anions to cations, so they compare only between sites with like neighbours, and to about 0.03 electron. A positive imbalance makes Vzz more positive, but uneven p orbitals, which aren't counted, often outweigh it.", "The gradients are those of the magnetic state, whose order, uneven filling of the orbitals or slight distortion can give a site a gradient or an asymmetry that the structure's symmetry forbids. Where it makes a site's atoms differ, the largest is given. Vzz runs from −0.72 to −0.64 at Cm. An NQR line leaves out the hyperfine field of that order, which would split it.", "Where the asymmetry is near 1, Vzz's sign and axis say little.", "The remaining notes are on the crystal's structure and ground state.", "The magnetic order is undecided, since the lowest states are too close to rank with confidence.", "The gap depends on the order: in r²SCAN+rVV10 and on the same k-points, another state, with opposed spins and no net moment, has a gap that is 0.05 eV wider."]}, "run_times": {"this_property": ["r²SCAN+rVV10 single point with electric field gradients (12 atoms, 108 k-points, spin-polarised): 2.1 min on 16 vCPUs (Intel Xeon).", "r²SCAN+rVV10 single point (12 atoms, 108 k-points, spin-polarised): 2.4 min on 16 vCPUs (Intel Xeon).", "Together these used 72 vCPU-minutes."]}}